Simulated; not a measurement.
{"formula": "Ce2Fe2O3S2", "space_group": "I4/mmm", "property": "magnetic ground state among collinear orders", "method": {"name": "r²SCAN", "program": "dft", "known_error": "On compounds of Ce, Yb and the actinides in our tests, it told rightly whether a magnet has a net moment or is an antiferromagnet in 29 of 41, and gave moments to 30 of 43 that have no magnetic order. Its competing phases and elements may have used any of our builds. Put on one zero, their energies agreed within 0.13 meV per atom in nine of ten, but about one magnetic run in fifty ended in another state."}, "notes": ["The moments are spins alone, and a site's is that within a sphere whose radius is about 0.4 of its atom's shortest bond.", "A label such as O1 counts that element's sites, in the structure's order.", "r²SCAN leaves the 4f electron of trivalent Ce at the Fermi level, which can make an insulator a metal. A partly filled 4f shell has several states in r²SCAN, and a calculation can end in one that is up to 0.1 eV per atom above the lowest.", "Without a U, r²SCAN can turn an insulating oxide or halide with moments into a metal.", "r²SCAN can give a metal moments that are too large, or that the real one lacks, and can choose the wrong order.", "The moment on Ce is the spin alone, without the orbital moment, which opposes the spin and is usually larger.", "r²SCAN puts the magnetic metals Cr, Fe and Co too low in energy beside many of their compounds, so this crystal's energy above the hull may be too high."], "caution": "Some of these results are doubtful; see the notes after them.", "structure": {"cell": {"a": 3.996, "c": 17.335}, "sites": [["Ce", "4e", 0, 0, 0.1792], ["Fe", "4c", 0, 0.5, 0], ["O", "2a", 0, 0, 0], ["O", "4d", 0, 0.5, 0.25], ["S", "4e", 0, 0, 0.4042]], "relaxed_in": "r²SCAN", "starting_structure": "a calculated one from the Materials Project"}, "values": {"magnetic_order": "ferrimagnetic", "kind_of_order_is_decided_in_this_method": true, "net_moment_μB_per_formula_unit": 6.0, "magnetisation_T": 0.51, "site_moments_μB": {"Ce": -0.77, "Fe": 3.2, "O1": 0.26, "O2": 0.03, "S": 0.16}, "spin_polarisation_at_fermi_level_percent": -100, "whole_band_gap_of_the_insulating_spin_eV": 1.45, "list_of_orders_from_another_structure_or_filling": [{"order": "spins opposed in half of the Fe–Fe pairs at 2.82 Å, half at 3.98 Å, half of the Ce–Ce pairs at 3.74 Å and 1/4 of the Ce–Fe pairs at 3.72 Å", "energy_meV_per_magnetic_atom": -25}, {"order": "the ground state's order (spins opposed in none of the Fe–Fe pairs at 2.82 Å, none at 3.98 Å, none of the Ce–Ce pairs at 3.74 Å and all of the Ce–Fe pairs at 3.72 Å)", "energy_meV_per_magnetic_atom": -15.3}, {"order": "spins opposed in none of the Fe–Fe pairs at 2.82 Å, none at 3.98 Å, all of the Ce–Ce pairs at 3.74 Å and all of the Ce–Fe pairs at 3.72 Å", "energy_meV_per_magnetic_atom": -12.6}, {"order": "parallel spins", "energy_meV_per_magnetic_atom": 0}, {"order": "spins opposed in half of the Fe–Fe pairs at 2.82 Å, all at 3.98 Å, half of the Ce–Ce pairs at 3.74 Å and half of the Ce–Fe pairs at 3.72 Å", "energy_meV_per_magnetic_atom": 1.5}]}, "ground_state": {"method": "r²SCAN", "program": "dft", "energy_above_hull_meV_per_atom": 67}, "notes_on_the_results": {"notes": ["By their coarse meshes of k-points, the list's energies can be several meV off.", "The runs in the list of orders had another structure, spin state or filling of the orbitals than the ground state, so their energies don't measure the coupling of its spins.", "The polarisation is averaged over about 0.1 eV, and is negative since it favours the minority spin.", "Spins are parallel out to 2.83 Å, and opposed in all of the Ce–Fe pairs at 3.69 Å and in none of the Ce–Ce pairs at 3.74 Å. The pairs of Fe spins that O bridges at over 140° are Fe–O–Fe at 4.00 Å (180°).", "This is the lowest state found from 16 collinear starts. The list's distances and energies, per Ce or Fe atom, are from rougher runs with fewer k-points, on the structure to which parallel spins first relaxed. With the two compared states relaxed and with the full k-points, this state lies 6.3 meV per Ce or Fe atom below parallel spins. The order that is lowest in the list ends 15.9 meV per Ce or Fe atom above this one. The list leaves out further states, from −12.3 up.", "Parallel spins gain 42 meV per Ce or Fe atom on leaving the crystal's symmetry, under which the electrons share a degenerate level's orbitals equally. That comes from filling some of those orbitals rather than others, together with the distortion, and mostly from the filling if the atoms hardly move. The comparison of the orders allows for it.", "A distortion to a lower symmetry shifts atoms by up to 0.04 Å, which is averaged out in the structure that is given. Before that averaging, half of Ce has 5 O (4 at 2.34 and 1 at 3.16 Å) and half has 5 O (4 at 2.35 and 1 at 3.06 Å).", "It is a half-metal, with its gap in the majority spin."]}}